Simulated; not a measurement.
{"material": "anatase TiO₂ with 1 Pb for Ti and 2 interstitial H in 8 formula units, in the lowest arrangement found, stress-free", "wanted": "its permittivity, soft modes and gap, as a capacitor's dielectric", "series": ["anatase TiO₂ with 1 M for Ti and 2 interstitial H in 8 formula units, in the lowest arrangement found, stress-free: M changes", "anatase TiO₂ with 1 Pb for Ti in 8 formula units, made neutral, in the lowest arrangement found, stress-free: what makes it neutral changes", "anatase TiO₂ with n times 1 Pb for Ti and 2 interstitial H, in the lowest arrangement found, stress-free: the share changes"], "method": "Plane-wave PAW DFT in VASP 6.6.1 (a patched build, r10), at 0 K and without spin, in a neutral periodic cell, Ti₇PbH₂O₁₆. It has a cutoff of 600 eV, mostly the GW potentials, a correction for Pulay stress, and 8 k-points, moved a quarter of a step off Γ. The learned potential PET-MAD relaxed all 78 distinct arrangements of the added and missing atoms. It then searched for distortions from 222 shaken starts, and PBEsol relaxed its lowest 5 minima and went on from the lowest. The arrangements had two searches, of which the second and longer favoured symmetric ones, and replaced the first only if PBEsol put it 3 meV per formula unit lower. Each functional relaxed the atoms and the lattice itself, and went on downhill wherever a vibration at Γ was unstable, alone or with a strain, whose stiffness was taken from the learned potential. So only distortions with this cell's period were tried. Force constants are by central differences: along all 75 directions in PBEsol, and along the soft and polar ones (15 in r²SCAN+rVV10 and 17 in the LDA) in the others, with PBEsol's between the rest. Optical permittivities and Born charges are by perturbation theory, which VASP doesn't have for meta-GGAs. So each permittivity that is labelled r²SCAN+rVV10 has that functional's structure and forces, but PBEsol's optical part and Born charges on that structure. For fields of 1 MV/cm, the atoms are relaxed at fixed strain under the field's forces on their zero-field Born charges, with the symmetry that the field leaves. Gaps are on a finer mesh through Γ. A hybrid's is for the r²SCAN+rVV10 structure, as PBEsol's gap there plus the hybrid's change from it on a coarse mesh. The dielectric-dependent hybrid is PBE0 with its share of exact exchange set to 1 over PBEsol's mean optical permittivity there.", "definitions": "Permittivities are relative and at fixed strain, for one domain with classical ions at 0 K, and have no part from moving walls, hopping defects or carriers. a, b and c are the conventional axes of the ideal anatase structure, as this cell deforms them. Where it shears them, values along a, b and c are along the three perpendicular directions that lie nearest to them. A mean is a third of the trace. A numerical range is for every force constant being 0.1 eV/Å² stiffer or softer, and a permittivity is given as over a value where a direction that carries a dipole is too flat to resolve. The permittivity between two fields is the change in electric displacement over the change in field, each applied to the relaxed cell. An axis's soft mode is the lowest transverse vibration that gives at least a tenth of the ions' permittivity along it, or else the one that gives most. Where several give about a tenth, a slight change in the forces can change which that is. A negative frequency is an imaginary one. A polar distortion is one that allows a polarisation which the ions on their ideal sites wouldn't, and may be only a dopant's off-centring. Shifts are from the nearest ideal sites, less the anions' mean shift. Their polarisation has no part from the electrons, and includes that of the atoms that move around a dopant or vacancy, which isn't ferroelectricity. Space groups hold within 0.012 Å, and coordinations are Hoppe's effective ones. A cell's framework is the bonds of the cations on Ti's sites, up to 1.3 times each one's mean length. The cell counts as its phase while it keeps most of the ideal framework's bonds, gains few others, and keeps roughly its shape, so it may be tilted, distorted, or rebuilt around a dopant.", "known_errors": ["Against measurements, where the first method is judged by marks that were set beforehand. In these checks alone, a cell with any polar distortion counts as having a 1/ε of 0, since none of the measured crystals is ferroelectric.", "1/ε of rutile, anatase, SnO₂ and GeO₂ at room temperature, in r²SCAN+rVV10, PBEsol and the LDA: 7 values are off by a mean 27%, 31% and 21%, or with signs −23%, −31% and −19% (mark 20%). That misses.", "1/ε of rutile, titanates and BaZrO₃ under 50 K, in r²SCAN+rVV10, PBEsol and the LDA: 6 values are off by a mean 32%, 49% and 31%, or with signs −27%, −49% and −2.7% (mark 20%). That misses.", "1/ε between undoped oxides or their axes, in r²SCAN+rVV10, PBEsol and the LDA: 20 changes are off by 23%, 24% and 26% of their mean size (mark 50%); the sign is right in 20, 20 and 20 of 20 (mark 80%). That passes. Scored again afterwards, with each polar cell's own permittivity: 20 changes are off by 24%, 26% and 26% of their mean size; the sign is right in 20, 19 and 20 of 20.", "1/ε with doping or alloying, in rutile, perovskites and MgO, where Al in rutile has only a sign, in r²SCAN+rVV10, PBEsol and the LDA: 7 changes are off by 132%, 122% and 136% of their mean size (mark 50%); the sign is right in 8, 5 and 7 of 10 (mark 80%). That misses. Scored again afterwards, with each polar cell's own permittivity: 7 changes are off by 62%, 72% and 63% of their mean size; the sign is right in 8, 6 and 7 of 10.", "SrTiO₃'s permittivity between ±1 MV/cm at room temperature, from a fit that is probably extrapolated, and which of two directions in rutile a field lowers more, in r²SCAN+rVV10, PBEsol and the LDA: 1 value is off by 39%, 54% and 17%, or with signs 39%, 54% and 17% (mark 30%); the sign is right in 1, 1 and 1 of 1 (mark 100%). That misses.", "Undoped oxides' soft modes at room temperature, in r²SCAN+rVV10, PBEsol and the LDA: 11 values are off by a mean 17%, 27% and 15%, or with signs −14%, −27% and −9% (mark 15%). That misses.", "Undoped oxides' lattice constants at room temperature, in r²SCAN+rVV10, PBEsol and the LDA: 12 values are off by a mean 0.2%, 0.3% and 1.2%, or with signs −0.2%, −0.3% and −1.2% (mark 0.5%). That passes.", "Undoped oxides' optical permittivity, which for the first method is PBEsol's on its structure, in r²SCAN+rVV10, PBEsol and the LDA: 7 values are off by a mean 15%, 16% and 15%, or with signs 15%, 16% and 15% (mark 10%). That misses.", "Undoped oxides' gaps, mostly optical ones, in HSE06, the dielectric-dependent hybrid, r²SCAN+rVV10, PBEsol and the LDA: 18 values are off by a mean 8%, 6%, 29%, 42% and 40%, or with signs −2.6%, 3.0%, −29%, −42% and −40% (mark 10%); 11 changes are off by 38%, 20%, 38%, 48% and 43% of their mean size (mark 50%); the sign is right in 10, 11, 10, 9 and 10 of 11 (mark 80%). That passes.", "A ferroelectric cell's permittivity is that of one frozen domain. So a dopant or strain that makes it more polar can lower it here, and yet raise it at room temperature, by bringing the Curie point nearer. No such permittivity has a check against measurements.", "A finer k-mesh moved a soft mode's force constant by up to 0.1 eV/Å² in rutile, anatase and SrTiO₃, which is about 3% of a permittivity of 100, and 30% of one of 1,000. Equivalent axes can differ by as much. Four cases were repeated whole on finer meshes, which moved their gaps by under 1%.", "In the first 63 repeats in Quantum ESPRESSO, with other potentials, PBEsol's 1/ε differed by a median 3%. Soft crystals differed more: KTaO₃'s permittivity was about 330 here and 2,500 there, and BaO's 109 and 75.", "A doped cell is one arrangement, and not an average over them. So the arrangement, and the cell's shape, can decide the sign of a change, and of a trend with the share.", "The learned potential slightly favours polar forms. Of the first 135 cells that were searched again from another seed, two ended lower, by 1 and 4 meV per formula unit. "], "static_permittivity_along_a_b_c": {"r²SCAN+rVV10": [35.9, 35.9, 27.9], "PBEsol": [37.9, 37.9, 29.1], "LDA": [34.7, 34.7, 26.2]}, "mean_static_permittivity": {"r²SCAN+rVV10": 33.2, "PBEsol": 35.0, "LDA": 31.9}, "principal_static_permittivities": {"r²SCAN+rVV10": [27.6, 34.1, 38.0], "PBEsol": [28.8, 35.9, 40.2], "LDA": [26.2, 32.8, 36.6]}, "optical_permittivity_along_a_b_c": {"PBEsol on the r²SCAN+rVV10 structure": [6.23, 6.23, 5.92], "PBEsol": [6.24, 6.24, 5.94], "LDA": [6.35, 6.35, 6.01]}, "along b (the most polarisable axis in PBEsol)": {"static_permittivity's_numerical_range": {"r²SCAN+rVV10": [35.4, 36.5], "PBEsol": [37.4, 38.7], "LDA": [34.1, 35.7]}, "permittivity_between_fields_of_±1_MV_per_cm": {"r²SCAN+rVV10": 35.8, "PBEsol": 37.9, "LDA": 34.5}, "polarisation_gained_in_each_field_uC_per_cm2": {"r²SCAN+rVV10": [3.1, 3.07], "PBEsol": [3.28, 3.25], "LDA": [2.99, 2.94]}, "energy_stored_in_each_field_J_per_cm3": {"r²SCAN+rVV10": [1.54, 1.53], "PBEsol": [1.63, 1.62], "LDA": [1.5, 1.46]}}, "soft_mode_along_a_b_c_per_cm": {"r²SCAN+rVV10": [245, 245, 259], "PBEsol": [235, 235, 250], "LDA": [282, 282, 261]}, "its_share_of_the_ions'_permittivity": {"r²SCAN+rVV10": [0.1, 0.1, 0.17], "PBEsol": [0.12, 0.12, 0.2], "LDA": [0.1, 0.1, 0.17]}, "the_cell's_lowest_and_highest_optical_vibration_per_cm": {"PBEsol": [53, 3284]}, "gap_eV": {"r²SCAN+rVV10": 2.1, "PBEsol": 1.75, "LDA": 1.67, "HSE06": 3.07, "dielectric-dependent hybrid": 3.09}, "dielectric-dependent_hybrid's_share_of_exact_exchange": 0.163, "space_group": {"r²SCAN+rVV10": "P2, whose arrangement is itself polar", "PBEsol": "P2, whose arrangement is itself polar", "LDA": "P2, whose arrangement is itself polar"}, "a_b_c_A": {"r²SCAN+rVV10": [3.753, 3.753, 10.703], "PBEsol": [3.746, 3.746, 10.711], "LDA": [3.705, 3.705, 10.639]}, "angles_deg": {"r²SCAN+rVV10": [89.0, 91.0, 90.0], "PBEsol": [88.9, 91.1, 90.0], "LDA": [88.7, 91.3, 90.0]}, "volume_per_formula_unit_A3": {"r²SCAN+rVV10": 37.67, "PBEsol": 37.57, "LDA": 36.49}, "mean_polar_shift_of_Ti_along_a_b_c_A": {"r²SCAN+rVV10": [-0.029, -0.029, 0.0], "PBEsol": [-0.029, -0.029, 0.0], "LDA": [-0.025, -0.025, 0.0]}, "polarisation_of_the_ions'_shifts_by_formal_charges_uC_per_cm2": {"r²SCAN+rVV10": 3.5, "PBEsol": 3.3, "LDA": 2.3}, "what_explains_them_in_r²SCAN+rVV10": {"by_element": {"Ti": {"mean_bond_A": 1.931, "shortest_bond_A": 1.82, "coordination": 5.6, "largest_shift_A": 0.29, "mean_PBEsol_born_charge_along_a_b_c_e": [6.11, 6.11, 5.59]}, "Pb": {"mean_bond_A": 2.491, "shortest_bond_A": 2.45, "coordination": 5.9, "largest_shift_A": 0.16, "mean_PBEsol_born_charge_along_a_b_c_e": [3.11, 3.11, 3.6]}, "O": {"largest_shift_A": 1.01, "mean_PBEsol_born_charge_along_a_b_c_e": [-2.94, -2.94, -2.71]}, "H": {"mean_bond_A": 0.975, "shortest_bond_A": 0.975, "coordination": 1.0, "largest_shift_A": 0.93, "mean_PBEsol_born_charge_along_a_b_c_e": [0.61, 0.61, 0.33]}}, "framework's_bonds": {"ideal": 48, "lost": 2, "new": 0}, "valence_edge": {"over_the_mean_potential_at_the_oxygen_cores_eV": 123.02, "elements'_shares": {"O": 0.73, "Pb": 0.22}}, "conduction_edge": {"over_the_mean_potential_at_the_oxygen_cores_eV": 125.13, "elements'_shares": {"Ti": 0.97}}}, "changes": {"from": "anatase TiO₂, stress-free", "1000 over the mean static permittivity": {"r²SCAN+rVV10": 9.1, "PBEsol": 9.3, "LDA": 9.0, "methods_agree_on_the_sign": "yes"}, "the permittivity between fields of ±1 MV/cm along the most polarisable axis": {"r²SCAN+rVV10": -21.5, "PBEsol": -24.7, "LDA": -18.6, "methods_agree_on_the_sign": "yes"}, "the gap, in eV": {"r²SCAN+rVV10": -0.45, "PBEsol": -0.39, "LDA": -0.44, "HSE06": -0.62, "dielectric-dependent hybrid": -0.41, "methods_agree_on_the_sign": "yes"}}, "r²SCAN+rVV10_structure": {"cell_A": [[3.752, 3.752, -0.001], [3.752, -3.753, -0.074], [0.089, -0.091, -10.702]], "fractional_positions": {"Ti": "0.9852 0.5094 0.5231; 0.4939 0.0015 0.5271; 0.2244 0.2500 0.2500; 0.9852 0.9906 0.9769; 0.2409 0.7500 0.7500; 0.7542 0.2500 0.7500; 0.4939 0.4985 0.9729", "Pb": "0.7164 0.7500 0.2500", "O": "0.0237 0.4509 0.3438; 0.9920 0.5066 0.7085; 0.9920 0.9934 0.7915; 0.4266 0.0475 0.3463; 0.3247 0.1609 0.9688; 0.3247 0.3391 0.5312; 0.5009 0.9973 0.7136; 0.0237 0.0491 0.1562; 0.2101 0.8031 0.5629; 0.2101 0.6969 0.9371; 0.5009 0.5027 0.7864; 0.7908 0.2227 0.5627; 0.7103 0.7729 0.0097; 0.7103 0.7271 0.4903; 0.7908 0.2773 0.9373; 0.4266 0.4525 0.1537", "H": "0.4538 0.4687 0.5211; 0.4538 0.0313 0.9789"}}, "run_times": ["a search with the learned potential PET-MAD (26 atoms): 171 s on 16 vCPUs (Intel Xeon).", "a search with the learned potential PET-MAD (26 atoms): 227 s on 32 vCPUs (Intel Xeon).", "PBEsol relaxation in VASP, 6 runs (26 atoms): 219 to 1,199 s each on 16 vCPUs (AMD EPYC, Intel Xeon).", "PBEsol forces on displaced atoms in VASP, 4 runs (26 atoms): 973 to 1,309 s each on 16 vCPUs (AMD EPYC).", "r²SCAN+rVV10 relaxation in VASP, 2 runs (26 atoms): 940 to 1,338 s each on 16 vCPUs (Intel Xeon).", "PBEsol permittivity and Born charges by perturbation theory in VASP, 2 runs (26 atoms): 729 to 1,475 s each on 16 vCPUs (AMD EPYC, Intel Xeon).", "r²SCAN+rVV10 forces on displaced atoms in VASP, 3 runs (26 atoms): 867 to 1,475 s each on 16 vCPUs (AMD EPYC).", "r²SCAN+rVV10 relaxation under constant forces in VASP, 2 runs (26 atoms): 891 to 981 s each on 16 vCPUs (AMD EPYC, Intel Xeon).", "r²SCAN+rVV10 levels on a fine mesh in VASP (26 atoms): 507 s on 16 vCPUs (AMD EPYC).", "PBEsol relaxation under constant forces in VASP, 2 runs (26 atoms): 265 to 281 s each on 16 vCPUs (AMD EPYC, Intel Xeon).", "PBEsol levels on a fine mesh in VASP, 2 runs (26 atoms): 218 to 433 s each on 16 vCPUs (AMD EPYC, Intel Xeon).", "LDA relaxation in VASP (26 atoms): 181 s on 16 vCPUs (AMD EPYC).", "LDA forces on displaced atoms in VASP, 3 runs (26 atoms): 108 to 1,401 s each on 16 vCPUs (AMD EPYC).", "LDA permittivity and Born charges by perturbation theory in VASP (26 atoms): 783 s on 16 vCPUs (AMD EPYC).", "LDA relaxation under constant forces in VASP, 2 runs (26 atoms): 159 to 175 s each on 16 vCPUs (AMD EPYC).", "LDA levels on a fine mesh in VASP (26 atoms): 317 s on 16 vCPUs (AMD EPYC).", "HSE06 single point in VASP (26 atoms): 1,146 s on 32 vCPUs (AMD EPYC).", "dielectric-dependent hybrid single point in VASP (26 atoms): 572 s on 32 vCPUs (Intel Xeon)."]}